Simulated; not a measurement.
{"formula": "La3Ni4In7", "space_group": "C2/m", "property": "relaxed structure and formation energy", "method": {"name": "r²SCAN", "program": "dft", "known_error": "On alloys and other crystals with few anions or none in our tests, it missed measured formation enthalpies by 0.05 eV per atom and volumes by 1.5% on average. Its competing phases and elements may have used any of our builds. Put on one zero, their energies agreed within 0.13 meV per atom in nine of ten, but about one magnetic run in fifty ended in another state."}, "notes": ["A learned potential took the relaxation's first steps, and DFT finished it. No distortion of lower symmetry was looked for, except any that an order of spins or orbitals brings, so the crystal may be unstable against one.", "The hull is built from a list of measured and predicted phases of these elements, in the same method. Most of those were relaxed by a learned potential and then loosely by DFT, which in a few left the potential's cell as it was.", "In our tests the cohesive energies of 22 transition metals missed by 0.4 eV per atom on average, and a compound carries its elements' errors in proportion.", "The states at the Fermi level are averaged over about 0.1 eV.", "A label such as La1 counts that element's sites, in the structure's order.", "The formation energy is relative to double hcp La, ferromagnetic fcc Ni and tetragonal In.", "Our list of phases has no other structure of this formula, so none was compared."], "structure": {"cell": {"a": 16.481, "b": 4.444, "c": 9.928, "beta": 123.39}, "sites": [["La", "2a", 0, 0, 0], ["La", "4i", 0.3102, 0, 0.2988], ["Ni", "4i", 0.1177, 0, 0.8421], ["Ni", "4i", 0.3339, 0, 0.7186], ["In", "2c", 0, 0, 0.5], ["In", "4i", 0.1642, 0, 0.4251], ["In", "4i", 0.3202, 0, 0.971], ["In", "4i", 0.4922, 0, 0.7189]], "relaxed_in": "r²SCAN", "before_relaxation": {"source": "a calculated one from the Alexandria database", "space_group": "C2/m", "cell": {"a": 16.599, "b": 4.453, "c": 10.055, "beta": 123.44}, "sites": [["La", "2a", 0, 0, 0], ["La", "4i", 0.3106, 0, 0.2988], ["Ni", "4i", 0.1177, 0, 0.8406], ["Ni", "4i", 0.3338, 0, 0.7219], ["In", "2c", 0, 0, 0.5], ["In", "4i", 0.1648, 0, 0.4266], ["In", "4i", 0.3198, 0, 0.9713], ["In", "4i", 0.4921, 0, 0.7195]]}}, "values": {"formation_energy_eV_per_atom": -0.457, "energy_above_hull_meV_per_atom": 43, "cohesive_energy_eV_per_atom": 3.83, "band_gap_eV": 0.0, "states_at_fermi_level_per_eV_per_atom": 0.57, "unenhanced_sommerfeld_coefficient_mJ_per_K2_per_mol_of_atoms": 1.33, "density_g_per_cm3": 7.96, "volume_Å3_per_atom": 21.68, "magnetic_order": "none", "dimensions_of_bonding": 3, "is_polar": false, "nearest_neighbours_Å": {"Ni–In": 2.61, "La–Ni": 3.09}, "neighbours": {"La1": "6 Ni (2 at 3.09 and 4 at 3.44 Å) and 10 In (4 at 3.51, 2 at 3.54 and 4 at 3.59 Å)", "La2": "4 Ni (2 at 3.18 and 2 at 3.19 Å) and 10 In at 3.22 to 3.55 Å", "Ni1": "6 In (2 at 2.71, 2 at 2.82 and 2 at 2.84 Å) and 3 La (1 at 3.09 and 2 at 3.18 Å)", "Ni2": "5 In at 2.61 to 2.71 Å and 4 La (2 at 3.19 and 2 at 3.44 Å)", "In1": "2 Ni at 2.84 Å (180° apart), 6 In (4 at 3.16 and 2 at 3.18 Å) and 4 La at 3.44 Å [cuboctahedron]", "In2": "3 Ni (2 at 2.65 and 1 at 2.71 Å), 5 In (2 at 3.09, 1 at 3.18 and 2 at 3.24 Å) and 4 La (1 at 3.27, 2 at 3.37 and 1 at 3.54 Å)", "In3": "4 Ni (1 at 2.64, 2 at 2.71 and 1 at 2.84 Å), 1 In at 2.93 Å and 5 La (2 at 3.22, 1 at 3.35 and 2 at 3.59 Å) [2 more In at 3.48 Å]", "In4": "3 Ni (1 at 2.61 and 2 at 2.82 Å), 5 In (1 at 2.93, 2 at 3.09 and 2 at 3.16 Å) and 4 La (1 at 3.36, 2 at 3.51 and 1 at 3.55 Å)"}, "lowest_mixture_of_other_formulas": [{"formula": "La5Ni6In11", "space_group": "Cmmm", "share_of_atoms": 0.673, "formation_energy_eV_per_atom": -0.516, "structure_is_from": "the Materials Project"}, {"formula": "LaNi2In2", "space_group": "C2/m", "share_of_atoms": 0.204, "formation_energy_eV_per_atom": -0.449, "structure_is_from": "Alexandria"}, {"formula": "LaNiIn4", "space_group": "Cmcm", "share_of_atoms": 0.122, "formation_energy_eV_per_atom": -0.494, "structure_is_from": "the Materials Project"}], "energy_above_that_mixture_meV_per_atom": 43}, "notes_on_the_results": {"notes": ["The relaxed crystal is itself among the listed phases, one from Alexandria.", "No lower state came from starting with parallel or opposed spins."]}, "run_times": {"relaxation_and_ground_state": ["The learned potential PET-OMat, first guess at the structure, which DFT may not use (14 atoms): 10 s on 4 vCPUs (Intel Xeon).", "r²SCAN single point, 2 runs (14 atoms): 22 s (120 k-points, light settings) and 25 s (36 k-points, spin-polarised) on 4 vCPUs (AMD EPYC).", "r²SCAN single point, 11 runs: from 8 s (14 atoms, 144 k-points, light settings) to 27 s (28 atoms, 80 k-points, spin-polarised, light settings) on 16 vCPUs (AMD EPYC), summing to 3.3 min.", "r²SCAN relaxation (14 atoms, 135 k-points, 5 steps): 14 s on 16 vCPUs (AMD EPYC).", "r²SCAN single point with band energies (14 atoms, 144 k-points, bands at 218 k-points): 33 s on 16 vCPUs (AMD EPYC).", "Together these used 69 vCPU-minutes."]}}